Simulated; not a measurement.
{"formula": "CoFeO(BO3)", "space_group": "Pnma", "property": "refractive index and optical absorption", "method": {"name": "r²SCAN+U by independent particles, moved to HSE06's gap, without excitons, local fields, phonons or spin–orbit coupling", "program": "dft", "known_error": "We have no test on magnets, and in our tests on 54 other crystals with direct gaps over 1.2 eV, it missed the refractive index measured below the gap by 3% on average."}, "notes": ["In a magnet one shift for all transitions is crude, and those within an ion's own shell, which colour many such crystals, are missing.", "The onsets share the error of HSE06's gap. In our tests on 44 magnetic insulators of 3d metals, HSE06 missed the measured gap, mostly an edge of absorption, by 0.7 eV on average, and was usually too wide.", "The remaining notes are on the crystal's structure and ground state.", "In our tests on oxides, the gap in r²SCAN with a U missed measured ones by 0.5 eV on average, and was about as often too wide as too narrow.", "r²SCAN+U can choose the wrong magnetic order, or give one to a crystal that really has none."], "caution": "The crystal's structure or ground state is in some doubt; see the notes after the results.", "values": {"refractive_index_at_long_wavelengths": 2.04, "electronic_permittivity": 4.15, "refractive_index_at_589_nm": 2.14, "refractive_index_at_589_nm_by_polarisation": {"along a": 2.17, "along b": 2.11, "along c": 2.13}, "birefringence_at_long_wavelengths": 0.058, "birefringence_at_589_nm": 0.067, "abbe_number": null, "onset_of_direct_absorption_at_1_per_μm_eV": 2.79, "onset_above_band_gap_eV": 0.61, "onset_of_direct_absorption_at_10_per_μm_eV": 3.15, "direct_absorption_at_589_nm_per_μm": 0, "efficiency_of_an_ideal_solar_cell_0.5_μm_thick_by_direct_absorption_percent": 6.8}, "structure": {"cell": {"a": 9.334, "b": 3.114, "c": 9.394}, "sites": [["Co", "4c", 0.1015, 0.25, 0.1855], ["Fe", "4c", 0.1174, 0.25, 0.5679], ["B", "4c", 0.1682, 0.25, 0.8708], ["O", "4c", 0.0077, 0.25, 0.3837], ["O", "4c", 0.0243, 0.25, 0.8703], ["O", "4c", 0.2426, 0.25, 1.0001], ["O", "4c", 0.2447, 0.25, 0.7436]], "relaxed_in": "r²SCAN+U (U = 2.3 eV on Co and 2.5 eV on Fe)", "starting_structure": "a calculated one from the Alexandria database"}, "ground_state": {"method": "r²SCAN+U", "program": "dft", "energy_above_hull_meV_per_atom": 25, "magnetic_order": "ferrimagnetic"}, "notes_on_the_results": {"notes": ["Every transition is moved up by 0.83 eV, which makes the least direct gap 2.34 eV, as in HSE06. The band gap in HSE06 is 2.18 eV, and without a phonon or the flip of a spin nothing is absorbed between the two.", "The transition across r²SCAN+U's least direct gap, at Γ, is forbidden or nearly so: its Kane energy 2|p|²/m is under 0.01 eV. No transition at that point up to 3.0 eV higher has a mean Kane energy of 1 eV.", "Direct absorption that is under 1 per μm, but can still matter in a thick piece, begins at the least direct gap of 2.34 eV.", "Some polarisation reaches 1 per μm at 2.66 eV, and at 2.85 eV all of them do, a spread of 0.19 eV. By axis, it is first reached at 2.66 eV along a, 2.79 eV along b and 2.85 eV along c.", "Up to 9 eV, the mean ε₂, smoothed by 0.1 eV, has 5 peaks, of which the lowest in energy and the most prominent are 1.5 at 3.3 eV, 2.9 at 4.5 eV, 3.2 at 5.9 eV and 3.2 at 6.9 eV.", "The mean index rises by 0.1188 from 656 to 486 nm, for an Abbe number of 9.6, which doesn't count, since the crystal absorbs at or near those wavelengths.", "Sunlight (AM1.5G) offers 10.9 mA/cm² above the band gap of 2.18 eV, of which a film 500 nm thick on a mirror, with no reflection at its front, absorbs 4.0 by direct transitions. With only the radiative loss of a perfect absorber with that gap, a film's efficiency would be 6.8%.", "The remaining notes are on the crystal's structure and ground state.", "In rougher runs, whose k-points may differ, another magnetic order lies only 1.4 meV per Co or Fe atom above the one that is given, and has a gap in r²SCAN+U that is about 0.4 eV wider."]}, "run_times": {"this_property": ["HSE06 single point with band energies (28 atoms, 32 k-points, bands at 2 k-points, spin-polarised): 91 s on 16 vCPUs (AMD EPYC).", "r²SCAN+U single point with independent-particle optics (28 atoms, 144 k-points, 72-point k-mesh for the optics, 232 bands, k·p interpolation between the k-points, spin-polarised): 73 s on 16 vCPUs (AMD EPYC).", "r²SCAN+U single point with independent-particle optics (28 atoms, 144 k-points, 1 k-point for the optics, 77 empty bands, spin-polarised): 66 s on 16 vCPUs (AMD EPYC).", "Together these used 61 vCPU-minutes."]}}